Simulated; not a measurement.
{"formula": "Y4FeZn", "space_group": "C2/c", "property": "magnetic ground state among collinear orders", "method": {"name": "r²SCAN", "program": "dft", "known_error": "On metals of V to Ni other than oxides and halides in our tests, it told rightly whether a magnet has a net moment or is an antiferromagnet in 82 of 96, made strong magnets' net moments 14% too large on average, and gave moments to 13 of 22 that have no magnetic order. Its competing phases and elements may have used any of our builds. Put on one zero, their energies agreed within 0.13 meV per atom in nine of ten, but about one magnetic run in fifty ended in another state."}, "notes": ["The moments are spins alone, and a site's is that within a sphere whose radius is about 0.4 of its atom's shortest bond.", "A label such as Y1 counts that element's sites, in the structure's order.", "r²SCAN puts the magnetic metals Cr, Fe and Co too low in energy beside many of their compounds, so one that has been made can seem unstable, most of all where that element is among its competing phases.", "Plain r²SCAN's moments in the antiferromagnetic metals that we tested were about right where the measured ones are large, but 1 to 2 μB too high where those are about 2 μB or less. Plain r²SCAN also gives moments, small or large, to many metals that have no magnetic order."], "caution": "Some of these results are doubtful; see the notes after them.", "structure": {"cell": {"a": 8.376, "b": 12.513, "c": 6.21, "beta": 105.4}, "sites": [["Y", "8f", 0.1024, 0.1745, 0.0392], ["Y", "8f", 0.2078, 0.4213, 0.4108], ["Fe", "4e", 0, 0.0018, 0.25], ["Zn", "4e", 0, 0.628, 0.25]], "relaxed_in": "r²SCAN", "starting_structure": "a calculated one from the Alexandria database"}, "values": {"magnetic_order": "antiferromagnetic", "kind_of_order_is_decided_in_this_method": true, "net_moment_μB_per_formula_unit": 0.0, "site_moments_μB": {"Y1": [0.24, -0.24], "Y2": [0.28, -0.28, 0.25, -0.25], "Fe": [2.34, -2.34]}, "list_of_orders": [{"order": "the ground state's order (spins opposed in none of the Fe–Fe pairs at 3.09 Å and half at 7.55 Å)", "energy_meV_per_magnetic_atom": -36}, {"order": "spins opposed in none of the Fe–Fe pairs at 3.09 Å and all at 7.55 Å", "energy_meV_per_magnetic_atom": -25}, {"order": "parallel spins on Fe", "energy_meV_per_magnetic_atom": 0}, {"order": "spins opposed in half of the Fe–Fe pairs at 3.09 Å and all at 7.55 Å", "energy_meV_per_magnetic_atom": 63}, {"order": "spins opposed in all of the Fe–Fe pairs at 3.09 Å and none at 7.55 Å", "energy_meV_per_magnetic_atom": 101}]}, "ground_state": {"method": "r²SCAN", "program": "dft", "energy_above_hull_meV_per_atom": 109}, "notes_on_the_results": {"notes": ["By their coarse meshes of k-points, the list's energies can be several meV off.", "Spins are parallel out to 6.21 Å, and opposed in half of the Fe–Fe pairs at 7.53 Å and in half at 7.67 Å. The spins form alternating (110) layers, 6.8 Å apart.", "This is the lowest state found from 15 collinear starts. The list's distances and energies, per Fe, are from rougher runs with fewer k-points, on the structure relaxed from parallel spins. With the two compared states relaxed and with the full k-points, this state lies 39 meV per Fe below the state whose large Fe spins are parallel. The list leaves out further states, from +71 up.", "In its magnetic order, a distortion shifts atoms by up to 0.02 Å, which is averaged out in the structure that is given."]}}